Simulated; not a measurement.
{"material": "amorphous Hf₀.₉Dy₀.₁O₁.₉₅ on InP", "family": "amorphous insulators on silicon, germanium and other cubic channels", "design": {"channel": "InP", "host": "Hf", "guest": "Dy", "share": 0.1, "nitrogen": 0}, "what": "one periodic stack of amorphous Hf₀.₉Dy₀.₁O₁.₉₅ and InP(001), with two interfaces", "formula": "Dy4Hf40In48O98P40", "method": "A stack is periodic, with two abrupt interfaces on InP(001), and has no native oxide, interlayer, hydrogen or fixed charge. Both of the channel's faces end in In. The insulator has just enough extra anions to take the electrons of the faces' cut bonds. The insulator was melted and quenched between the faces by the learned potential PET-MAD, with every mass set to 25 u, under restraints that keep the channel whole, its back bonds free of anions, the anions apart and the film unpolarised. Then r²SCAN relaxed it for up to about eight steps at one k-point, with the channel's inner planes held, and lined up the two sides by the potentials at their atoms. The insulator's edges are medians over 6 cells of the glass alone, which PET-MAD quenched and r²SCAN relaxed. They are from PBE0 with 1/ε∞ of exact exchange, in one snapshot of PET-MAD's zero-point and 300 K vibrations. The channel's edges are HSE06's at r²SCAN's lattice, with the valence edge raised as spin–orbit coupling raises r²SCAN's. The code is our DFT code, but for the channel's lattice and spin–orbit shift and the glass's ε∞, which are VASP's.", "check_against_measurements": {"summary": "This method failed its check, against internal photoemission from one group on 12 channels and photoemission from seven groups on silicon. Between channels, a change in the insulator's conduction edge over the channel's valence edge was 0.68 eV off (root mean square), where 0.5 was allowed and predicting no change gives 0.70. A change of insulator was 0.69 eV off for electrons, against 0.64, and 0.87 for holes, against 0.92. Without silica, both were about twice as far off as predicting no change. Against internal photoemission, the conduction edges of insulators other than silica lay 0.5 eV too low on silicon, on average, and 0.5 eV too high on germanium. Barriers for holes were 0.7 eV too high on average, and Al₂O₃'s and HfO₂'s on silicon 0.9 to 2.3 eV too high. Nine of the alloy channels weren't compared, SiGe among them. The channel's gap, which the barrier for electrons subtracts, is unchecked, as are the density, the permittivity and the bonds.", "properties": {}}, "known_limit": "Where our DFT code holds a lanthanide's 4f shell in the core, it uses pslibrary's PAW files with an added f projector. That projector was set by agreement with VASP, so a repeat in VASP isn't wholly independent.", "caveats": ["The potential feels no long-range field, and it sets where the ions near the interface end up, and so the interface's dipole. Melting eight pairs again in r²SCAN moved their mean barriers by up to 0.7 eV, and the standard errors leave that out.", "A stack has a gap if r²SCAN gives it over 0.3 eV at its one k-point. The others are averaged in, and the mean is unsound if they are the majority.", "The learned potential treated Dy as Y. DFT has Dy with its 4f shell in the core, so the edges leave out any 4f levels.", "By our own rule, a cell is partly crystallised if its cations' strongest Bragg peak is over half a perfect crystal's. Glassy ones have 0.15 to 0.4 of it, and some lie between.", "The hybrid's gaps of these glasses can miss those of real films by about 2 eV either way. Silica's is 9.9 eV against a measured 8.9 (Afanas'ev and Stesmans, 2000)."], "this_stack": {"electron_barrier_ev": 2.579, "hole_barrier_ev": 2.11, "r2scan_gap_at_one_k_point_ev": 1.566}, "mean_of_all_stacks": {"electron_barrier_ev": 2.571, "hole_barrier_ev": 2.119, "percent_with_a_gap": 100.0}, "partly_crystallised": false, "strongest_bragg_peak_of_the_cations": 0.223, "mean_atom_of_the_channel_faces": {"bonds_to_insulator_anions": 2.188, "bonds_to_insulator_cations": 0.125, "bonds_along_the_face": 0.0, "share_with_under_four_bonds": 0.0}, "largest_force_left_ev_angstrom": 0.157, "quench_ps": 13.8, "structure_from_learned_potential": {"lattice_angstrom": [[11.81, 0.0, 0.0], [0.0, 11.81, 0.0], [0.0, 0.0, 32.361]], "sites_fractional": [["In", 0.022, 0.0225, 0.4597], ["In", 0.2151, 0.2712, 0.4561], ["In", 0.0022, 0.5192, 0.4512], ["In", 0.2424, 0.7382, 0.4643], ["In", 0.5068, 0.0238, 0.4488], ["In", 0.7392, 0.2378, 0.4506], ["In", 0.4587, 0.4781, 0.4649], ["In", 0.7906, 0.7986, 0.4421], ["P", 0.1153, 0.3878, 0.4029], ["P", 0.3649, 0.1486, 0.4124], ["P", 0.1361, 0.8795, 0.4161], ["P", 0.3751, 0.6275, 0.4152], ["P", 0.6154, 0.3808, 0.4147], ["P", 0.8857, 0.128, 0.4103], ["P", 0.6276, 0.8887, 0.4066], ["P", 0.8825, 0.6387, 0.404], ["In", 0.0003, 0.2515, 0.3621], ["In", 0.2565, 0.0058, 0.3672], ["In", 0.0148, 0.7636, 0.3635], ["In", 0.257, 0.5074, 0.3645], ["In", 0.5008, 0.2554, 0.3651], ["In", 0.7582, 0.0083, 0.3626], ["In", 0.501, 0.7495, 0.3664], ["In", 0.7472, 0.5012, 0.3661], ["P", 0.125, 0.125, 0.3193], ["P", 0.375, 0.375, 0.3193], ["P", 0.125, 0.625, 0.3193], ["P", 0.375, 0.875, 0.3193], ["P", 0.625, 0.125, 0.3193], ["P", 0.875, 0.375, 0.3193], ["P", 0.625, 0.625, 0.3193], ["P", 0.875, 0.875, 0.3193], ["In", 0.0, 0.0, 0.2737], ["In", 0.25, 0.25, 0.2737], ["In", 0.0, 0.5, 0.2737], ["In", 0.25, 0.75, 0.2737], ["In", 0.5, 0.0, 0.2737], ["In", 0.75, 0.25, 0.2737], ["In", 0.5, 0.5, 0.2737], ["In", 0.75, 0.75, 0.2737], ["P", 0.125, 0.375, 0.2281], ["P", 0.375, 0.125, 0.2281], ["P", 0.125, 0.875, 0.2281], ["P", 0.375, 0.625, 0.2281], ["P", 0.625, 0.375, 0.2281], ["P", 0.875, 0.125, 0.2281], ["P", 0.625, 0.875, 0.2281], ["P", 0.875, 0.625, 0.2281], ["In", 0.0, 0.25, 0.1825], ["In", 0.25, 0.0, 0.1825], ["In", 0.0, 0.75, 0.1825], ["In", 0.25, 0.5, 0.1825], ["In", 0.5, 0.25, 0.1825], ["In", 0.75, 0.0, 0.1825], ["In", 0.5, 0.75, 0.1825], ["In", 0.75, 0.5, 0.1825], ["P", 0.125, 0.125, 0.1369], ["P", 0.375, 0.375, 0.1369], ["P", 0.125, 0.625, 0.1369], ["P", 0.375, 0.875, 0.1369], ["P", 0.625, 0.125, 0.1369], ["P", 0.875, 0.375, 0.1369], ["P", 0.625, 0.625, 0.1369], ["P", 0.875, 0.875, 0.1369], ["In", 0.0034, 0.0003, 0.0894], ["In", 0.2449, 0.2502, 0.0899], ["In", 0.0025, 0.5009, 0.0906], ["In", 0.2511, 0.7476, 0.0904], ["In", 0.5047, 0.9926, 0.0917], ["In", 0.7535, 0.2486, 0.0931], ["In", 0.4987, 0.5048, 0.0922], ["In", 0.7469, 0.7528, 0.0887], ["P", 0.1201, 0.3754, 0.0416], ["P", 0.3758, 0.1164, 0.0489], ["P", 0.132, 0.8732, 0.0436], ["P", 0.3838, 0.6317, 0.043], ["P", 0.6292, 0.3788, 0.0518], ["P", 0.8819, 0.1372, 0.0457], ["P", 0.6233, 0.8794, 0.0405], ["P", 0.8791, 0.6263, 0.0456], ["In", 0.9676, 0.2788, 0.9944], ["In", 0.2806, 0.9827, 0.0], ["In", 0.9787, 0.7735, 0.0017], ["In", 0.2814, 0.4746, 0.0054], ["In", 0.5128, 0.2425, 0.0111], ["In", 0.7467, 0.0269, 0.0005], ["In", 0.5062, 0.7516, 0.9904], ["In", 0.7517, 0.4942, 0.0036], ["O", 0.4806, 0.2088, 0.9185], ["O", 0.031, 0.8215, 0.6713], ["O", 0.0194, 0.481, 0.5653], ["O", 0.1763, 0.9994, 0.6593], ["O", 0.2806, 0.5606, 0.564], ["O", 0.8985, 0.9038, 0.4816], ["Hf", 0.9077, 0.3657, 0.5298], ["Hf", 0.6345, 0.4088, 0.8419], ["Hf", 0.4186, 0.4692, 0.7685], ["O", 0.7444, 0.2962, 0.8846], ["O", 0.3955, 0.8665, 0.775], ["O", 0.7688, 0.178, 0.5964], ["O", 0.2642, 0.8958, 0.5918], ["Hf", 0.9989, 0.4054, 0.6223], ["O", 0.4908, 0.6976, 0.9263], ["O", 0.3144, 0.3044, 0.8805], ["O", 0.3428, 0.8946, 0.6929], ["Hf", 0.3482, 0.6213, 0.8957], ["O", 0.3933, 0.8831, 0.9593], ["Dy", 0.6181, 0.8844, 0.5942], ["O", 0.7119, 0.5286, 0.8755], ["O", 0.703, 0.0593, 0.7879], ["Hf", 0.4167, 0.1504, 0.8615], ["O", 0.3022, 0.4057, 0.4878], ["O", 0.0348, 0.3543, 0.8554], ["Hf", 0.2718, 0.9733, 0.8115], ["O", 0.7938, 0.8787, 0.7277], ["O", 0.7124, 0.8171, 0.9091], ["Hf", 0.7281, 0.5739, 0.5233], ["O", 0.95, 0.9372, 0.8762], ["O", 0.2912, 0.3185, 0.6856], ["O", 0.9338, 0.9742, 0.6268], ["O", 0.6023, 0.8362, 0.828], ["O", 0.1926, 0.0052, 0.9461], ["O", 0.5349, 0.5322, 0.8052], ["O", 0.5707, 0.1489, 0.7236], ["Hf", 0.6721, 0.1225, 0.5407], ["O", 0.7729, 0.6896, 0.5761], ["Hf", 0.665, 0.7906, 0.6982], ["O", 0.9813, 0.7571, 0.9372], ["O", 0.1438, 0.7257, 0.6093], ["O", 0.2234, 0.7299, 0.9178], ["Hf", 0.4901, 0.5447, 0.651], ["O", 0.3972, 0.9135, 0.4761], ["Hf", 0.4632, 0.2802, 0.6959], ["O", 0.2648, 0.1275, 0.8318], ["Hf", 0.7938, 0.5782, 0.6253], ["O", 0.3371, 0.6422, 0.646], ["O", 0.2556, 0.189, 0.6195], ["O", 0.4737, 0.4654, 0.7029], ["Hf", 0.8985, 0.9486, 0.6873], ["O", 0.6336, 0.5038, 0.6227], ["O", 0.8193, 0.1021, 0.6747], ["O", 0.4275, 0.4071, 0.6223], ["O", 0.1289, 0.1432, 0.4934], ["O", 0.5271, 0.2699, 0.8385], ["Hf", 0.3038, 0.7177, 0.5833], ["O", 0.0207, 0.6978, 0.8486], ["O", 0.2761, 0.4285, 0.7954], ["Hf", 0.6019, 0.1931, 0.7856], ["Hf", 0.3875, 0.9244, 0.5358], ["O", 0.7177, 0.9059, 0.6523], ["Hf", 0.3662, 0.7324, 0.7015], ["O", 0.5835, 0.0623, 0.8763], ["O", 0.1323, 0.6018, 0.4849], ["O", 0.6964, 0.3336, 0.7937], ["Hf", 0.6583, 0.169, 0.9151], ["O", 0.3795, 0.9719, 0.871], ["O", 0.1503, 0.4769, 0.6439], ["Hf", 0.1961, 0.3874, 0.848], ["Hf", 0.1728, 0.4784, 0.5287], ["O", 0.3819, 0.1241, 0.6889], ["Hf", 0.432, 0.0149, 0.7371], ["Hf", 0.917, 0.3617, 0.9024], ["Hf", 0.8579, 0.8378, 0.5384], ["O", 0.1772, 0.9006, 0.8562], ["O", 0.7716, 0.4454, 0.5625], ["O", 0.9993, 0.2522, 0.9338], ["Dy", 0.1778, 0.1626, 0.691], ["O", 0.5446, 0.9966, 0.5436], ["O", 0.6312, 0.1533, 0.978], ["Hf", 0.1083, 0.6482, 0.6593], ["O", 0.7534, 0.6672, 0.672], ["Hf", 0.9258, 0.1443, 0.6199], ["Hf", 0.068, 0.6445, 0.9017], ["Hf", 0.4907, 0.7306, 0.7985], ["Hf", 0.2638, 0.8986, 0.9108], ["Hf", 0.6776, 0.328, 0.6069], ["O", 0.0325, 0.2504, 0.6539], ["O", 0.5776, 0.5421, 0.5047], ["O", 0.7599, 0.9619, 0.5567], ["O", 0.7671, 0.7287, 0.4998], ["Hf", 0.2712, 0.3611, 0.625], ["O", 0.2052, 0.5431, 0.8709], ["O", 0.5239, 0.7088, 0.6739], ["O", 0.4729, 0.4981, 0.8841], ["O", 0.8694, 0.9022, 0.985], ["O", 0.5991, 0.2528, 0.6556], ["O", 0.9593, 0.5776, 0.644], ["Hf", 0.6463, 0.0694, 0.6728], ["O", 0.8317, 0.4008, 0.6355], ["O", 0.1303, 0.8853, 0.7798], ["Dy", 0.3511, 0.0273, 0.6303], ["O", 0.9832, 0.5115, 0.9162], ["O", 0.5945, 0.2588, 0.5605], ["O", 0.6323, 0.1181, 0.4789], ["O", 0.847, 0.4929, 0.4891], ["O", 0.2035, 0.3344, 0.5651], ["O", 0.869, 0.8508, 0.8037], ["O", 0.8428, 0.3849, 0.9672], ["O", 0.0497, 0.3773, 0.4941], ["O", 0.4574, 0.0825, 0.7947], ["O", 0.1945, 0.7213, 0.7076], ["O", 0.316, 0.5097, 0.9437], ["O", 0.2856, 0.7758, 0.5243], ["Hf", 0.4213, 0.3696, 0.9269], ["O", 0.806, 0.2346, 0.5109], ["O", 0.3178, 0.0756, 0.5487], ["Hf", 0.1576, 0.904, 0.7182], ["O", 0.2532, 0.037, 0.7462], ["O", 0.4601, 0.7964, 0.5776], ["Hf", 0.6111, 0.5673, 0.9217], ["O", 0.9689, 0.2736, 0.5784], ["O", 0.4039, 0.7283, 0.8509], ["O", 0.0068, 0.843, 0.5611], ["O", 0.3987, 0.6405, 0.7521], ["O", 0.0275, 0.0193, 0.7161], ["O", 0.5684, 0.9417, 0.7088], ["Hf", 0.1802, 0.1645, 0.5563], ["Dy", 0.5505, 0.8777, 0.8894], ["O", 0.5807, 0.4149, 0.9447], ["O", 0.7728, 0.048, 0.9321], ["O", 0.6573, 0.6257, 0.9772], ["Hf", 0.0172, 0.8537, 0.8305], ["O", 0.0679, 0.0699, 0.5837], ["O", 0.6256, 0.7577, 0.7571], ["Hf", 0.7217, 0.8944, 0.7872], ["Hf", 0.8525, 0.8939, 0.9222], ["Hf", 0.0885, 0.9021, 0.6112], ["O", 0.3781, 0.3332, 0.9859], ["O", 0.5412, 0.0279, 0.6267], ["O", 0.4702, 0.3091, 0.7563]]}, "structure_after_r2scan": {"lattice_angstrom": [[11.81, 0.0, 0.0], [0.0, 11.81, 0.0], [0.0, 0.0, 32.361]], "sites_fractional": [["In", 0.0122, 0.0222, 0.4606], ["In", 0.2092, 0.2685, 0.4573], ["In", 0.9921, 0.5169, 0.4512], ["In", 0.2313, 0.739, 0.4643], ["In", 0.4958, 0.0191, 0.4498], ["In", 0.7282, 0.2348, 0.4515], ["In", 0.4472, 0.4768, 0.4662], ["In", 0.7863, 0.8, 0.4425], ["P", 0.1103, 0.3861, 0.404], ["P", 0.3593, 0.1483, 0.4129], ["P", 0.1279, 0.8809, 0.4164], ["P", 0.3673, 0.6273, 0.4161], ["P", 0.6078, 0.3815, 0.4158], ["P", 0.8785, 0.129, 0.4111], ["P", 0.62, 0.8871, 0.4075], ["P", 0.8761, 0.6395, 0.4041], ["In", 0.9978, 0.2488, 0.3623], ["In", 0.253, 0.0036, 0.3674], ["In", 0.0117, 0.7611, 0.3636], ["In", 0.2535, 0.5041, 0.365], ["In", 0.4983, 0.2532, 0.3654], ["In", 0.754, 0.0049, 0.3631], ["In", 0.497, 0.7457, 0.3666], ["In", 0.7435, 0.4981, 0.3663], ["P", 0.125, 0.125, 0.3193], ["P", 0.375, 0.375, 0.3193], ["P", 0.125, 0.625, 0.3193], ["P", 0.375, 0.875, 0.3193], ["P", 0.625, 0.125, 0.3193], ["P", 0.875, 0.375, 0.3193], ["P", 0.625, 0.625, 0.3193], ["P", 0.875, 0.875, 0.3193], ["In", 0.0, 0.0, 0.2737], ["In", 0.25, 0.25, 0.2737], ["In", 0.0, 0.5, 0.2737], ["In", 0.25, 0.75, 0.2737], ["In", 0.5, 0.0, 0.2737], ["In", 0.75, 0.25, 0.2737], ["In", 0.5, 0.5, 0.2737], ["In", 0.75, 0.75, 0.2737], ["P", 0.125, 0.375, 0.2281], ["P", 0.375, 0.125, 0.2281], ["P", 0.125, 0.875, 0.2281], ["P", 0.375, 0.625, 0.2281], ["P", 0.625, 0.375, 0.2281], ["P", 0.875, 0.125, 0.2281], ["P", 0.625, 0.875, 0.2281], ["P", 0.875, 0.625, 0.2281], ["In", 0.0, 0.25, 0.1825], ["In", 0.25, 0.0, 0.1825], ["In", 0.0, 0.75, 0.1825], ["In", 0.25, 0.5, 0.1825], ["In", 0.5, 0.25, 0.1825], ["In", 0.75, 0.0, 0.1825], ["In", 0.5, 0.75, 0.1825], ["In", 0.75, 0.5, 0.1825], ["P", 0.125, 0.125, 0.1369], ["P", 0.375, 0.375, 0.1369], ["P", 0.125, 0.625, 0.1369], ["P", 0.375, 0.875, 0.1369], ["P", 0.625, 0.125, 0.1369], ["P", 0.875, 0.375, 0.1369], ["P", 0.625, 0.625, 0.1369], ["P", 0.875, 0.875, 0.1369], ["In", 0.0094, 0.9927, 0.0889], ["In", 0.2509, 0.2448, 0.0902], ["In", 0.002, 0.5007, 0.0904], ["In", 0.2528, 0.7462, 0.0905], ["In", 0.5042, 0.9905, 0.0918], ["In", 0.7606, 0.2415, 0.0926], ["In", 0.5043, 0.4978, 0.0928], ["In", 0.7558, 0.7427, 0.0889], ["P", 0.1252, 0.3706, 0.0444], ["P", 0.3739, 0.1068, 0.0462], ["P", 0.1356, 0.865, 0.0411], ["P", 0.385, 0.6219, 0.0452], ["P", 0.6329, 0.3699, 0.0521], ["P", 0.8802, 0.1189, 0.0453], ["P", 0.6206, 0.8653, 0.0437], ["P", 0.8724, 0.6097, 0.0431], ["In", 0.978, 0.2648, 0.9997], ["In", 0.2838, 0.9737, 0.9942], ["In", 0.9808, 0.7562, 0.0012], ["In", 0.2862, 0.4642, 0.0067], ["In", 0.521, 0.2279, 0.012], ["In", 0.7429, 0.9988, 0.0013], ["In", 0.5283, 0.7158, 0.9962], ["In", 0.739, 0.4701, 0.9949], ["O", 0.5069, 0.2202, 0.9207], ["O", 0.0063, 0.8269, 0.6723], ["O", 0.0027, 0.4826, 0.5658], ["O", 0.158, 0.0043, 0.6606], ["O", 0.2605, 0.5597, 0.5668], ["O", 0.8875, 0.9066, 0.4831], ["Hf", 0.8917, 0.3674, 0.5299], ["Hf", 0.6014, 0.4392, 0.8325], ["Hf", 0.3889, 0.4878, 0.765], ["O", 0.7865, 0.2351, 0.8972], ["O", 0.3685, 0.8957, 0.7823], ["O", 0.7461, 0.1792, 0.5976], ["O", 0.2432, 0.8985, 0.5934], ["Hf", 0.9741, 0.41, 0.6233], ["O", 0.4838, 0.6948, 0.9327], ["O", 0.3311, 0.3063, 0.8881], ["O", 0.321, 0.9009, 0.6989], ["Hf", 0.3389, 0.6179, 0.898], ["O", 0.3908, 0.9071, 0.945], ["Dy", 0.5981, 0.8852, 0.5952], ["O", 0.7047, 0.5174, 0.8686], ["O", 0.6824, 0.0737, 0.7861], ["Hf", 0.4201, 0.1616, 0.8639], ["O", 0.2909, 0.4042, 0.4899], ["O", 0.0483, 0.3185, 0.8584], ["Hf", 0.2468, 0.0106, 0.8124], ["O", 0.7741, 0.8782, 0.7293], ["O", 0.6942, 0.7534, 0.9024], ["Hf", 0.7149, 0.5761, 0.5229], ["O", 0.9271, 0.9122, 0.8836], ["O", 0.2667, 0.3304, 0.6876], ["O", 0.9127, 0.9792, 0.6277], ["O", 0.5827, 0.8538, 0.8298], ["O", 0.1704, 0.9835, 0.9465], ["O", 0.5047, 0.5532, 0.8018], ["O", 0.5467, 0.162, 0.7223], ["Hf", 0.6548, 0.1229, 0.5414], ["O", 0.7522, 0.6938, 0.5766], ["Hf", 0.6406, 0.7984, 0.6997], ["O", 0.9669, 0.7197, 0.9371], ["O", 0.1211, 0.7301, 0.6107], ["O", 0.2098, 0.7272, 0.9139], ["Hf", 0.4692, 0.5563, 0.6491], ["O", 0.3778, 0.9189, 0.4781], ["Hf", 0.4407, 0.294, 0.6938], ["O", 0.2502, 0.1751, 0.8317], ["Hf", 0.7684, 0.5828, 0.6262], ["O", 0.3154, 0.6458, 0.6448], ["O", 0.2304, 0.1988, 0.6227], ["O", 0.4491, 0.488, 0.7023], ["Hf", 0.8757, 0.9522, 0.688], ["O", 0.6099, 0.507, 0.6206], ["O", 0.7972, 0.1067, 0.6757], ["O", 0.4084, 0.4041, 0.6285], ["O", 0.1211, 0.1418, 0.4954], ["O", 0.5247, 0.2819, 0.8383], ["Hf", 0.2794, 0.7211, 0.5836], ["O", 0.0167, 0.6998, 0.8454], ["O", 0.2636, 0.4266, 0.7963], ["Hf", 0.5857, 0.2115, 0.7827], ["Hf", 0.368, 0.928, 0.5378], ["O", 0.6956, 0.9109, 0.654], ["Hf", 0.341, 0.7378, 0.7003], ["O", 0.5647, 0.0604, 0.8752], ["O", 0.1212, 0.6019, 0.4853], ["O", 0.6764, 0.3529, 0.7884], ["Hf", 0.6632, 0.1396, 0.9172], ["O", 0.3517, 0.9955, 0.8659], ["O", 0.1245, 0.4828, 0.6458], ["Hf", 0.2057, 0.3486, 0.848], ["Hf", 0.1565, 0.479, 0.5291], ["O", 0.3596, 0.1355, 0.6887], ["Hf", 0.4106, 0.0306, 0.7378], ["Hf", 0.9345, 0.3265, 0.9061], ["Hf", 0.84, 0.8399, 0.5393], ["O", 0.1479, 0.934, 0.8551], ["O", 0.756, 0.4475, 0.5624], ["O", 0.0344, 0.242, 0.9417], ["Dy", 0.1556, 0.1712, 0.6919], ["O", 0.5259, 0.9974, 0.5447], ["O", 0.6484, 0.143, 0.9807], ["Hf", 0.0807, 0.6537, 0.6602], ["O", 0.7221, 0.6693, 0.6728], ["Hf", 0.904, 0.1486, 0.6214], ["Hf", 0.0618, 0.6224, 0.8955], ["Hf", 0.4612, 0.7606, 0.8009], ["Hf", 0.2484, 0.8984, 0.9059], ["Hf", 0.6566, 0.332, 0.6057], ["O", 0.0073, 0.2565, 0.6556], ["O", 0.5635, 0.5441, 0.5062], ["O", 0.7405, 0.9626, 0.5578], ["O", 0.7562, 0.7296, 0.4995], ["Hf", 0.2482, 0.3706, 0.6265], ["O", 0.2063, 0.5244, 0.8745], ["O", 0.4995, 0.7206, 0.6732], ["O", 0.4797, 0.5074, 0.8839], ["O", 0.8629, 0.877, 0.983], ["O", 0.5788, 0.258, 0.6546], ["O", 0.933, 0.5829, 0.6446], ["Hf", 0.6239, 0.0787, 0.6723], ["O", 0.8069, 0.4058, 0.6365], ["O", 0.1065, 0.8951, 0.7799], ["Dy", 0.328, 0.0384, 0.6298], ["O", 0.9696, 0.4929, 0.9066], ["O", 0.575, 0.2604, 0.5595], ["O", 0.6203, 0.1157, 0.4796], ["O", 0.8338, 0.4945, 0.4891], ["O", 0.1862, 0.3372, 0.5664], ["O", 0.8474, 0.8739, 0.8075], ["O", 0.8614, 0.3697, 0.9699], ["O", 0.0353, 0.3762, 0.4951], ["O", 0.4366, 0.1072, 0.794], ["O", 0.1705, 0.7277, 0.7071], ["O", 0.3294, 0.5117, 0.9471], ["O", 0.2642, 0.7791, 0.5251], ["Hf", 0.4461, 0.3795, 0.93], ["O", 0.7912, 0.2335, 0.5124], ["O", 0.3022, 0.08, 0.5555], ["Hf", 0.1355, 0.9118, 0.7197], ["O", 0.2283, 0.055, 0.7469], ["O", 0.4376, 0.7993, 0.5787], ["Hf", 0.6239, 0.594, 0.9155], ["O", 0.9464, 0.2775, 0.5799], ["O", 0.3972, 0.744, 0.8582], ["O", 0.9878, 0.8482, 0.5625], ["O", 0.366, 0.6639, 0.7543], ["O", 0.0045, 0.0256, 0.7159], ["O", 0.5477, 0.954, 0.7108], ["Hf", 0.1623, 0.169, 0.5581], ["Dy", 0.5398, 0.878, 0.8954], ["O", 0.6013, 0.4398, 0.9471], ["O", 0.7108, 0.9718, 0.9321], ["O", 0.6779, 0.6309, 0.9755], ["Hf", 0.9993, 0.8585, 0.8317], ["O", 0.0503, 0.076, 0.586], ["O", 0.5939, 0.7732, 0.7587], ["Hf", 0.7002, 0.9091, 0.7877], ["Hf", 0.8329, 0.8375, 0.9228], ["Hf", 0.0681, 0.9072, 0.6129], ["O", 0.3972, 0.3351, 0.9876], ["O", 0.5187, 0.0288, 0.6275], ["O", 0.4555, 0.3313, 0.7539]]}, "definitions": "The barrier for holes is the channel's valence edge less the insulator's, and that for electrons is the insulator's conduction edge less the channel's. By our own rule, the glass's valence edge passes over one filled level for every 20 anions, which in oxides usually puts it 0.2 to 0.7 eV under the highest, and with nitrogen can put it further. Its conduction edge passes over up to as many empty levels that are spread over fewer than ten atoms.", "run_times": ["r²SCAN and HSE06 on the channel's crystal in our DFT code (8 atoms): 28 s on 16 vCPUs (AMD EPYC).", "melt, quench and vibrations of the glass with PET-MAD, 6 runs (103 atoms): 875 to 1,876 s each on 4 vCPUs (AMD EPYC, Intel Xeon).", "r²SCAN relaxation of the glass in our DFT code, 6 runs (103 atoms): 170 to 494 s each on 16 vCPUs (AMD EPYC, Intel Xeon).", "levels of the glass in our DFT code, once with HSE06 and twice with dielectric-dependent PBE0, 6 runs (103 atoms): 437 to 1,045 s each on 16 vCPUs (AMD EPYC, Intel Xeon).", "melt and quench of the insulator on the channel with PET-MAD, 10 runs (230 atoms): 930 to 1,713 s each on 16 vCPUs (AMD EPYC, Intel Xeon).", "r²SCAN relaxation of the stack in our DFT code, 10 runs (230 atoms): 252 to 685 s each on 16 vCPUs (AMD EPYC, Intel Xeon)."]}